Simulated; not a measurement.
{"formula": "Mg2SiO4", "space_group": "Cmc2_1", "property": "point defect", "of": {"defect": "Al on Mg's site", "site": ["Mg", "4a", 0, 0.3613, 0.169]}, "method": {"name": "HSE06 supercell at one k-point, with the atoms held where r²SCAN left them after a search in PBEsol, and corrected for its size", "program": "VASP 6.6.1, with our DFT code for the band gap and the permittivities, and pydefect 0.10.1 for the correction"}, "notes": ["Charges from +1 to −1 were calculated, in a supercell of 112 atoms whose images lie 10.9 Å apart. There, at one mean-value k-point, away from Γ, VASP relaxed twelve defect structures with PBEsol, and then, with r²SCAN, the best at each charge that the defect held. A relaxation stops, often at its first step in the second functional, once it is predicted to gain under 4 meV more in the first or 8 meV in the second, and that gain is counted. One that runs out of steps may have up to 50 meV left. The size correction (after Kumagai and Oba) uses a static permittivity of 10.6 to 18.4 by axis. Of two sites it is on the one that is lowest at a charge of +1, by 0.49 eV in PBEsol. Its other charges were started only there, and on another site its levels may differ.", "Only the nearest neighbours are listed, so longer bonds may be left out.", "The remaining notes are on the crystal's structure and ground state.", "The gap in r²SCAN is typically 20 to 30% too narrow, by our tests."], "caution": "Some of these results are doubtful; see the notes after them.", "values": {"host_band_gap_eV": 6.74, "stable_charges": [1, -1], "transition_levels": [{"charges": "+1/-1", "above_valence_band_eV": 5.74, "below_conduction_band_eV": 1.01}]}, "structure": {"cell": {"a": 2.765, "b": 9.376, "c": 9.366}, "sites": [["Mg", "4a", 0, 0.1091, 0], ["Mg", "4a", 0, 0.3613, 0.169], ["Si", "4a", 0, 0.373, 0.8143], ["O", "4a", 0, 0.0061, 0.253], ["O", "4a", 0, 0.2477, 0.361], ["O", "4a", 0, 0.2946, 0.642], ["O", "4a", 0, 0.4548, 0.9776]], "relaxed_in": "r²SCAN", "starting_structure": "a calculated one from the Materials Project"}, "ground_state": {"method": "r²SCAN", "program": "our DFT code", "energy_above_hull_meV_per_atom": 208, "magnetic_order": "none"}, "notes_on_the_results": {"notes": ["VASP then ran HSE06 on four of the defect's structures and on the perfect cell, with the atoms held. Those are the states that were stable in r²SCAN or might become so, and the hybrid hasn't tested any other charge. The valence-band top is the perfect cell's highest level, moved by r²SCAN's step from its k-point to the true top, and the gap of 6.7 eV is HSE06's by our DFT code.", "As the Fermi level rises through the gap, the defect's charge goes from +1 to −1. (+1/−1) lies 5.74 eV above the valence-band top and 1.01 eV below the conduction-band bottom. It takes more than one electron at once (negative U), and there the charge 0 lies 0.98 eV higher by a hydrogen-like estimate.", "Counting from the valence-band top, the study from r²SCAN's energies, in the same gap, has (+1/−1) at 5.87 eV.", "At a charge of +1, it has 6 O at 1.89 to 1.98 Å, where Mg had 6 O at 2.00 to 2.09 Å. At a charge of −1, it has 4 O at 1.79 to 2.26 Å, where Mg had 6 O at 2.00 to 2.09 Å (of which 2 O are now 2.69 Å away), and lies 0.3 Å off the site, and one Si atom has moved 0.9 Å towards the defect's site.", "HSE06 often makes so wide a gap too narrow, by a few tenths of an eV or, in the widest, by over 2 eV, so levels may lie further from one edge or both than is given, and one just inside the true gap may be missed.", "The remaining notes are on the crystal's structure and ground state.", "The crystal lies 208 meV per atom above another structure of this formula, a measured one (COD 9014297) in space group Pnma."], "on_the_method": {"known_error": "Twenty donors' levels were 0.13 eV from measured ones on average, but the eight deeper than 0.1 eV were 0.3 off and the worst 1.2."}}, "run_times": {"this_property": ["Our DFT code, r²SCAN single point (14 atoms, 80 k-points): 11 s on 4 vCPUs (AMD EPYC).", "Our DFT code, HSE06 single point with band energies (14 atoms, 40 k-points, bands at 1 k-point): 22 s on 16 vCPUs (AMD EPYC).", "Our DFT code, r²SCAN single point with band energies (14 atoms, 225 k-points, bands at 4 k-points): 17 s on 4 vCPUs (AMD EPYC).", "Our DFT code, r²SCAN DFPT Γ-point phonons, permittivity and Born charges with their ground state (14 atoms, 80 k-points, further k-points of its own for the field's response): 29 s on 16 vCPUs (AMD EPYC).", "pydefect, finite-size charge corrections, 17 runs: 1 to 3 s each on 4 vCPUs (AMD EPYC), summing to 39 s.", "Its runs, timed or not, include those on the perfect crystal, and the semilocal search for the defect's structures."]}}